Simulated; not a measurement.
{"formula": "Pb4HgBr8", "space_group": "C2/m", "property": "orbital make-up of the electronic states", "method": {"name": "r²SCAN+rVV10, with Löwdin's projections of the states", "program": "our DFT code", "known_error": "In our tests on 61 crystals, our DFT code and VASP agreed within 0.05 eV on a centre and 1 point on a share nine times in ten, but another choice of orbitals often changes a share by 10 to 60% of itself, and typically moves a centre by 0.1 eV, or by 0.3 for an early metal's d and 0.7 for a metal's p."}, "notes": ["Our DFT code projects the states on free atoms' orbitals, made orthogonal by Löwdin's method, and our own script averages over energy, so counts and shares are approximate.", "A shell's centre is the mean energy of the middle 80% of its filled states, over all its element's atoms, and its marks are the means around their 10% and 90% points. Its count includes its share of the bonds, so a formally empty shell has one too.", "Energies are from the valence-band top, and states are counted down to −17 eV. A shell may have gaps between its marks, so its centre is a mean and needn't be a level. Weight in a distant band can pull a mark far out, and the centre too.", "The shares of the highest filled and the lowest empty state are means over any states that are degenerate with them. Those within 0.3 eV can differ, since a flatter band nearby can outweigh that state.", "These states are calculated without spin–orbit coupling, which would split Br 4p, Hg 5d and Pb 6p.", "The remaining notes are on the crystal's structure and ground state.", "Without spin–orbit coupling, the gap in r²SCAN+rVV10 of a halide of Tl or Pb is typically about 10% too narrow.", "With spin–orbit coupling a gap in r²SCAN+rVV10 is usually too narrow, so it needn't be nearer the real one than the gap without."], "caution": "Some of these results are doubtful; see the notes after them.", "structure": {"cell": {"a": 23.296, "b": 4.452, "c": 14.242, "beta": 139.94}, "sites": [["Pb", "4i", 0.1454, 0, 0.4584], ["Pb", "4i", 0.3746, 0, 0.2058], ["Hg", "2a", 0, 0, 0], ["Br", "4i", 0.0482, 0, 0.8185], ["Br", "4i", 0.2503, 0, 0.8848], ["Br", "4i", 0.3521, 0, 0.6803], ["Br", "4i", 0.4065, 0, 0.4679]], "relaxed_in": "r²SCAN+rVV10", "starting_structure": "a calculated one from the Alexandria database"}, "values": {"filled_shells": {"Pb 6s": {"electrons_per_atom": 2.0, "centre_eV": -7.32, "lower_mark_eV": -8.5, "upper_mark_eV": -1.6}, "Pb 6p": {"electrons_per_atom": 1.4, "centre_eV": null, "lower_mark_eV": null, "upper_mark_eV": -2.4}, "Hg 5d": {"electrons_per_atom": 10.0, "centre_eV": -4.05, "lower_mark_eV": -4.2, "upper_mark_eV": -3.8}, "Br 4p": {"electrons_per_atom": 5.4, "centre_eV": -2.53, "lower_mark_eV": -4.1, "upper_mark_eV": -1.4}}, "shares_within_0.3_eV_of_the_valence_band_top_percent": {"Br 4p": 21, "Pb 6p": 3, "Pb 6s": 1, "the rest": 75}, "shares_within_0.3_eV_of_the_conduction_band_bottom_percent": {"Pb 6p": 81, "Br 4p": 7, "the rest": 12}, "shares_of_the_highest_filled_state_percent": {"Br 4p": 15, "Pb 6p": 2, "Pb 6s": 1, "the rest": 82}, "shares_of_the_lowest_empty_state_percent": {"Pb 6p": 83, "Br 4p": 4, "Pb 6s": 1, "the rest": 12}}, "ground_state": {"method": "r²SCAN+rVV10", "program": "our DFT code", "energy_above_hull_meV_per_atom": 73, "magnetic_order": "none"}, "notes_on_the_results": {"notes": ["Part of Pb 6p lies far down, among the s bands, which pull its lower mark down to −14.8 eV, and can pull its centre too, which comes out at −4.52 eV, so neither is given as a value.", "The rest of the states lies in shells that aren't named, such as most elements' outer s, or in no orbital, as between the atoms. At the valence-band top it is so large that the named shells are a poor description. Most metals' empty p shells aren't projected on, so their neighbours' counts and shares take in part of that weight.", "The remaining notes are on the crystal's structure and ground state.", "The crystal's relaxation moved far from the starting structure."]}, "run_times": {"this_property": ["Our DFT code, r²SCAN+rVV10 single point with density of states (13 atoms, 6×6×6 k-mesh, 13×13×13 k-mesh for the density of states): 2.6 min on 16 vCPUs (Intel Xeon)."]}}